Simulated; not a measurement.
{"fragment": "Ni(EtCp)2", "formula": "NiC14H18", "abbreviations": {"EtCp": "ethylcyclopentadienyl, C7H9"}, "face": "NiSi(010)", "about": "Part of a network of reactions for the thermal atomic layer deposition of NiSi on itself. The slab was cut from the crystal at rev-vdW-DF2's lattice (a = 5.156, b = 3.364, c = 5.600 Å), and is 6.7 Å thick, with its lowest 40% of atoms held and Ni and Si outermost. In rev-vdW-DF2 its surface energy is 16% above that of the lowest face that was tried, (111), at chemical potentials midway between those of the film's equilibria with its two neighbouring solids. In rev-vdW-DF2's tests of this slab with Cl, CO and an adatom, a finer k-mesh than the energies' moved an energy of adsorption by up to 0.01 eV (0.9%), a wider cell (where the site was the same) by 0.05 eV (3.9%), and more held layers by 0.03 eV (2.3%), where the percentages are of those energies' mean size. Large adsorbates in the wide cell also shift the top atoms sideways, by up to 0.5 Å, which those tests don't cover. ", "method": "Plane-wave PAW DFT. rev-vdW-DF2 made the structures and vibrations, from starts that learned potentials proposed, and r²SCAN+rVV10, optB88-vdW and RPBE are single points on those structures. optB88-vdW is close kin to rev-vdW-DF2, so their agreement shows little, and RPBE has no dispersion, so it binds large fragments too weakly. A star marks what is adsorbed. Each fragment is alone in its cell on a clean face, where a film that grows is crowded and rough. Energies are electronic, with no zero-point energy unless they say so. The slab is Ni60Si60, with its lowest 48 atoms held, in a cell of 1.73 nm² by 27.5 Å, with a dipole correction. Its k-mesh is 2×2 shifted for structures and 3×3 shifted for energies, which are extrapolated from a Gaussian smearing of 0.2 eV. Each energy had a search for lower electronic states. rev-vdW-DF2's also tested for a magnet, and the other methods have spin only where it found one. Free molecules and solids were relaxed in rev-vdW-DF2 too, in cells and meshes of their own, and each method has one cutoff for them and the slab. Atoms count as bonded within 1.22 times the sum of their covalent radii plus 0.1 Å, and hollows of different stacking aren't told apart. Wavenumbers are with the slab held still, so by the reduced mass the stretch of a bond to one of its atoms is too low, by up to about half where that atom is much the lighter.", "search": "The learned potential PET-MAD relaxed 112 starts, which were made by bringing the free molecule down onto the face, so a form that lies behind a barrier isn't among them. It then tried 96 changes to the lowest. Another learned potential relaxed 144 more starts. DFT relaxed 4 of the proposed structures. Its metal stayed off the slab. ", "known_errors": ["Against 9 binding energies of H, O and small molecules on Ru, Rh and Ir, derived from measurements, the mean absolute error was 0.33 eV (29% of the mean size) in rev-vdW-DF2, 0.49 (43%) in r²SCAN+rVV10, 0.33 (29%) in optB88-vdW and 0.29 (25%) in RPBE. In rev-vdW-DF2, all of them were too strong. RPBE's error is mostly that of NH₃ and two alkanes, which it binds too weakly or not at all. In rev-vdW-DF2, 7 differences between them of over 0.2 eV (0.61 on average) were 25% off, and 100% had the right sign. So rev-vdW-DF2 missed our pass mark (0.2 eV and 25%, with differences under 50% off and 85% right in sign). Trends between faces are barely tested. No measured case had a halogen, a precursor or a large ligand, or was on Mo or a compound.", "In all 26 whole reactions that were checked against tabulated enthalpies (of metal halides, carbonyls and RuO₄), all four methods put the way from the gaseous precursor to the film too far uphill, by a mean 1.6 to 1.9 eV a molecule (47% to 57% of the mean size). Their spread doesn't show this error, and how it's shared among the steps is unknown.", "A random 75 early fragments were searched again, about three times as hard and from another seed. In rev-vdW-DF2 that found a state over 0.1 eV lower (3% of a mean formation energy) in 6 of them, by at most 0.8 eV. The larger ones among them had had about 50 to 65 starts on PET-MAD, where later ones have 112."], "adsorption_energy_eV": {"reaction": "Ni(EtCp)2(g) → Ni(EtCp)2*", "unpaired_electrons_in_the_gas": 2, "rev-vdW-DF2": -2.39, "r²SCAN+rVV10": -2.37, "optB88-vdW": -2.43, "RPBE": -0.72, "range": "1.71 eV, 86% of their mean size (0.06 eV without RPBE)", "signs": "agree"}, "formation_energy_eV": {"reaction": "Ni(solid) + 14 CH4(g) → Ni(EtCp)2* + 19 H2(g)", "rev-vdW-DF2": 12.73, "r²SCAN+rVV10": 14.26, "optB88-vdW": 12.62, "RPBE": 16.28, "range": "3.66 eV, 26% of their mean size (1.64 eV without RPBE)", "signs": "agree"}, "desorption": {"about": "Whole, by detailed balance with an ideal gas, assuming that every collision sticks with no barrier, on 15 sites a nm². It may react sooner. The adsorbate's atoms vibrate harmonically on a rigid slab, with imaginary modes and those under 50 cm⁻¹ raised to that, which understates the entropy of what is loosely bound.", "°C": [200, 300, 400], "rev-vdW-DF2_zero_point_change_on_adsorbing_eV": 0.03, "free_energy_of_adsorption_at_10_Pa_eV": {"rev-vdW-DF2": [-0.75, -0.41, -0.08], "r²SCAN+rVV10": [-0.73, -0.39, -0.05], "optB88-vdW": [-0.79, -0.45, -0.12]}, "log10_rate_constant_per_s": {"rev-vdW-DF2": [-4.3, 0.0, 3.1], "r²SCAN+rVV10": [-4.0, 0.3, 3.3], "optB88-vdW": [-4.7, -0.3, 2.8], "range": [0.7, 0.6, 0.5]}, "unbound_at_this_structure_or_too_weakly_bound_for_a_rate_in": ["RPBE"]}, "in_rev-vdW-DF2": {"bonded": "C to 1 Si (×2)", "bonds_to_the_slab_Å": {"C30–Si(s)": [1.97], "C32–Si(s)": [1.97]}, "own_bonds_Å": {"C2–C6": 1.53, "Ni1–C9": 2.1, "C6–C9": 1.5, "Ni1–C10": 2.09, "C9–C10": 1.44, "Ni1–C12": 2.15, "C10–C12": 1.43, "Ni1–C14": 2.11, "C12–C14": 1.42, "Ni1–C16": 2.08, "C9–C16": 1.43, "C14–C16": 1.44, "C18–C22": 1.53, "Ni1–C25": 2.02, "C22–C25": 1.5, "Ni1–C26": 1.94, "C25–C26": 1.44, "Ni1–C28": 1.99, "C26–C28": 1.43, "C28–C30": 1.51, "C25–C32": 1.51, "C30–C32": 1.56}, "bader_charge_e": -1.0, "bader_charges_e": {"Ni1": 0.57, "C2": 0.03, "C6": 0.07, "C9": -0.09, "C10": -0.13, "C12": -0.09, "C14": -0.12, "C16": -0.12, "C18": 0.03, "C22": 0.05, "C25": -0.09, "C26": -0.15, "C28": -0.12, "C30": -0.56, "C32": -0.55}, "work_function_eV": {"clean": 5.02, "with_it": 4.41}, "largest_move_of_a_slab_atom_Å": 0.21, "wavenumbers_cm-1": "33 35 45 55 56 88 98 108 124 144 173 183 193 224 243 256 270 296 321 352 405 417 430 446 507 573 586 588 600 616 642 744 750 759 765 792 801 810 823 837 863 864 886 893 934 970 972 1005 1008 1027 1033 1039 1040 1047 1051 1061 1069 1124 1173 1186 1191 1206 1216 1239 1245 1293 1297 1333 1335 1358 1360 1365 1375 1383 1388 1428 1440 1440 1444 1455 1466 2676 2909 2922 2929 2929 2940 2958 2969 2995 3001 3013 3015 3065 3092 3124 3131 3141 3152", "poses_and_their_eV_above_it_on_the_structures_mesh": [["C to 1 Si (×2)", 0.0], ["C to 1 Si (×2)", 0.05]], "structure_Å": "Ni1 0.00 0.00 4.27; C2 3.57 -1.54 4.34; H3 3.34 -0.84 3.51; H4 4.24 -2.31 3.94; H5 4.14 -0.97 5.10; C6 2.31 -2.15 4.93; H7 2.59 -2.83 5.76; H8 1.82 -2.81 4.18; C9 1.30 -1.16 5.44; C10 -0.07 -1.45 5.78; H11 -0.55 -2.42 5.68; C12 -0.68 -0.26 6.29; H13 -1.71 -0.17 6.63; C14 0.27 0.78 6.21; H15 0.12 1.82 6.49; C16 1.50 0.23 5.69; H17 2.42 0.78 5.52; C18 1.39 3.41 3.46; H19 2.16 3.27 2.68; H20 1.76 2.96 4.39; H21 1.30 4.50 3.62; C22 0.05 2.82 3.03; H23 -0.28 3.33 2.09; H24 -0.73 3.03 3.78; C25 0.08 1.34 2.75; C26 -1.09 0.50 2.74; H27 -2.12 0.79 2.95; C28 -0.58 -0.83 2.55; H29 -1.20 -1.72 2.58; C30 0.73 -0.79 1.81; H31 1.51 -1.38 2.33; C32 1.11 0.72 1.83; H33 2.16 0.90 2.13; Si(s) 0.72 -1.74 0.09; Si(s) 0.79 1.48 0.04"}, "run_times": ["a search for a fragment's poses with the learned potential PET-MAD (153 atoms): 1,243 s on 16 vCPUs (AMD EPYC).", "relaxations with a learned potential, and not DFT (153 atoms): 50 s on one shared H100.", "rev-vdW-DF2 relaxation of a slab, 5 runs (120 to 153 atoms): 128 to 2,265 s each on 16 vCPUs (AMD EPYC, Intel Xeon).", "rev-vdW-DF2 single point on a slab, with a search for lower electronic states, 3 runs (120 to 153 atoms): 47 to 2,034 s each on 16 vCPUs (AMD EPYC, Intel Xeon).", "r²SCAN+rVV10 single point on a slab, with a search for lower electronic states, 2 runs (120 to 153 atoms): 291 to 1,125 s each on 16 vCPUs (AMD EPYC, Intel Xeon).", "optB88-vdW single point on a slab, with a search for lower electronic states, 2 runs (120 to 153 atoms): 124 to 132 s each on 16 vCPUs (AMD EPYC).", "RPBE single point on a slab, with a search for lower electronic states, 2 runs (120 to 153 atoms): 61 to 127 s each on 16 vCPUs (AMD EPYC).", "rev-vdW-DF2 force constants of an adsorbate by finite differences in the DFT code, 6 runs (153 atoms): 1,277 to 4,106 s each on 16 vCPUs (AMD EPYC, Intel Xeon)."]}